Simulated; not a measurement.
{"conductor": "Mo (bcc)", "boundary": "Σ19 (116)[1-10] symmetric tilt boundary", "disorientation_deg": 26.5, "guest": "Si", "series": ["The resistance that guests add to the Σ19 (116)[1-10] symmetric tilt boundary of Mo (bcc)", "The resistance that Si adds to conductors' grain boundaries"], "method": "Landauer transmission at zero bias between two semi-infinite perfect crystals, from plane-wave PAW DFT in our DFT code, in r²SCAN, PBEsol and LAK (the meta-GGA of Lebeda, Aschebrock and Kümmel), all on one structure. The junction's potential comes from a slab of 97 atoms, with about 15 Å or more of each crystal, k-points that span 38 Å or more, a Gaussian smearing of 0.1 eV and no search for lower electronic states. Each crystal's potential comes from a bulk run of its own. The plane waves fade out smoothly around 450 eV in r²SCAN, 300 eV in PBEsol and 570 eV in LAK. The conductance per area, G, is averaged over the electrons' energies at 300 K, with the atoms at rest, and is summed over 889 inequivalent k-points in r²SCAN, which the program refined. With G₁ and G₂ the perfect crystals' ballistic conductances, the specific resistance is 1/G − (1/G₁ + 1/G₂)/2, a formula that takes the arriving electrons' directions to be randomised. 1 fΩ m² is 10⁻¹⁵ Ω m². Those sizes and methods are of the cell with 3.27 guests per nm². The clean boundary has the same cutoffs, in its own repeat.", "structure_found_by": "The clean boundary is flat, ordered and at 0 K. 2,052 trials on interatomic potentials, ranked by the learned potential PET-MAD, proposed its forms. r²SCAN relaxed the best in a periodic bicrystal, whose boundaries are about 14 Å apart, and this is the lowest that ended soundly, or the simplest that ties with it. It was then set between two perfect crystals at r²SCAN's lattice, which were held at the offset of that bicrystal's grains, and r²SCAN relaxed the 20 Å between them again, in a slab with about 7 Å or more of each. At 1.63 guests per nm², a learned potential proposed the guest's sites, r²SCAN relaxed 6 of them, and the lowest sound one was taken. Each denser cell starts from that site in a smaller repeat, with no new search, so it needn't be the lowest form at its coverage, and whether it would form wasn't calculated. Every cell was relaxed as a bicrystal with guests at one of its two boundaries, whose grains could part and slide, and then between perfect crystals as the clean one was. The guests are an ordered array, and not a random one. The dilute guest had no moment over 0.1 μB, so no cell has spin.", "tests": "On 15 ordered grain boundaries in 11 conductors, 25 Å of each crystal in the slab changed the resistance by at most 0.5%. Relaxing a region about 10 Å thicker around each of those boundaries changed its resistance by at most 2%. As a second code, SIESTA with TBtrans repeated 200 of our smaller ordered boundaries in PBEsol, on the same structures and by the same formula. Of those, 95 had a guest, and 183 were drawn at random. It gave no result on 2 more. Our DFT code's whole resistance differed from SIESTA's by a median 1.3%, and by at most 20%. In seven null tests, in which the guest was the host's own atom in a shaken supercell, the resistance came within 1.5% of the clean boundary's, and our margin for a real change is twice that. Without the refined run, what the guests add in the main method moved by a median 0.2% of the clean boundary's resistance, and by at most 3%, in 51 cells of 19 cases. A null test at copper's coherent twin was then 3.6% off, so without that run the margin is 7% at a boundary that reflects under a tenth.", "lab_check": "We found no usable measurement of what a known amount of an impurity adds to a boundary's resistance. On elemental metals' clean boundaries this method missed its lab check, as in earlier studies, since real polycrystals resisted up to several times as much.", "the_dilute_site": {"about": "In r²SCAN, PBEsol and RPBE, on r²SCAN's structures, scaled to each method's lattice, at a fixed length and at 0 K. A negative energy favours the boundary over the guest's lowest site in the bulk. In 20 tests, twice the area moved such an energy by about 0.04 eV on average (3 to 6% of the mean size), and by 0.2 eV at most. The lab check above isn't of these energies.", "sort": "in place of Mo", "distance_from_the_boundary's_plane_A": 0.53, "segregation_energy_eV": {"r²SCAN": -1.62, "PBEsol": -1.51, "RPBE": -1.49}}, "by_coverage": [{"guests_per_nm2": 1.63, "guests'_spacing_along_their_rows_and_between_those_A": [8.2, 7.5], "doubts": ["Some of these results are doubtful; see the notes after them."], "results": {"r²SCAN": {"specific_resistance_fOhm_m2": 0.894, "conductance_per_fOhm_m2": 0.5866, "perfect_crystal's_ballistic_conductance_per_fOhm_m2": 1.23, "percent_of_channels_reflected": 52.4, "program's_estimate_of_the_k_sum's_error_in_the_conductance_percent": 0.8}, "PBEsol": {"specific_resistance_fOhm_m2": 0.86, "conductance_per_fOhm_m2": 0.6074, "perfect_crystal's_ballistic_conductance_per_fOhm_m2": 1.27, "percent_of_channels_reflected": 52.2, "program's_estimate_of_the_k_sum's_error_in_the_conductance_percent": 0.9}, "LAK": {"specific_resistance_fOhm_m2": 0.935, "conductance_per_fOhm_m2": 0.5632, "perfect_crystal's_ballistic_conductance_per_fOhm_m2": 1.19, "percent_of_channels_reflected": 52.7, "program's_estimate_of_the_k_sum's_error_in_the_conductance_percent": 0.7}}, "clean_boundary's_specific_resistance_fOhm_m2": {"r²SCAN": 0.851, "PBEsol": 0.82, "LAK": 0.897}, "added_resistance_fOhm_m2": {"r²SCAN": 0.043, "PBEsol": 0.04, "LAK": 0.038}, "added_as_percent_of_the_clean": {"r²SCAN": 5, "PBEsol": 5, "LAK": 4}, "agreement": "All 3 methods with a value have it raise the resistance, by 4% to 5%.", "in_r²SCAN": {"guest's_neighbours_within_1.25_times_its_shortest_bonds_A": {"Mo": [2.52, 2.52, 2.55, 2.59, 2.59, 2.6, 2.6, 2.75, 2.75, 3.08, 3.08]}, "widening_over_the_clean_boundary_A": -0.13, "grains'_slide_from_the_start_A": 0.06, "largest_change_in_a_distance_under_3.5_A_from_the_start_A": 0.05, "guest's_Bader_charge_e": -0.67}, "notes_on_the_results": {"doubts": ["In r²SCAN and PBEsol and LAK this cell or the clean one lacks the second, refined self-consistent run, so their difference is less sure."]}}, {"guests_per_nm2": 3.27, "guests'_spacing_along_their_rows_and_between_those_A": [4.5, 6.9], "doubts": ["Some of these results are doubtful; see the notes after them."], "results": {"r²SCAN": {"specific_resistance_fOhm_m2": 0.98, "conductance_per_fOhm_m2": 0.5594, "perfect_crystal's_ballistic_conductance_per_fOhm_m2": 1.24, "percent_of_channels_reflected": 54.8, "program's_estimate_of_the_k_sum's_error_in_the_conductance_percent": 0.8}, "PBEsol": {"specific_resistance_fOhm_m2": 0.933, "conductance_per_fOhm_m2": 0.582, "perfect_crystal's_ballistic_conductance_per_fOhm_m2": 1.27, "percent_of_channels_reflected": 54.3, "program's_estimate_of_the_k_sum's_error_in_the_conductance_percent": 0.8}, "LAK": {"specific_resistance_fOhm_m2": 1.04, "conductance_per_fOhm_m2": 0.5338, "perfect_crystal's_ballistic_conductance_per_fOhm_m2": 1.2, "percent_of_channels_reflected": 55.4, "program's_estimate_of_the_k_sum's_error_in_the_conductance_percent": 0.9}}, "clean_boundary's_specific_resistance_fOhm_m2": {"r²SCAN": 0.851, "PBEsol": 0.82, "LAK": 0.897}, "added_resistance_fOhm_m2": {"r²SCAN": 0.129, "PBEsol": 0.114, "LAK": 0.141}, "added_as_percent_of_the_clean": {"r²SCAN": 15, "PBEsol": 14, "LAK": 16}, "agreement": "All 3 methods with a value have it raise the resistance, by 14% to 16%.", "in_r²SCAN": {"guest's_neighbours_within_1.25_times_its_shortest_bonds_A": {"Mo": [2.5, 2.5, 2.54, 2.59, 2.59, 2.59, 2.59, 2.7, 2.71, 3.07, 3.07]}, "widening_over_the_clean_boundary_A": -0.27, "grains'_slide_from_the_start_A": 0.1, "largest_change_in_a_distance_under_3.5_A_from_the_start_A": 0.47, "guest's_Bader_charge_e": -0.64}, "notes_on_the_results": {"doubts": ["In r²SCAN and PBEsol and LAK this cell or the clean one lacks the second, refined self-consistent run, so their difference is less sure.", "An atom moved by 0.2 Å in the last relaxation, so this form differs from the bicrystal's."]}}], "the_boundary": {"about": "In r²SCAN, for the clean boundary in the periodic bicrystal. A bond joins atoms within 3.8 Å. An atom is disturbed if its neighbours lie, as a root mean square, over a tenth of the shortest bond from their places in either grain.", "lattice_constants_A": [3.151, 3.151, 3.151], "energy_J_m2": 2.155, "excess_volume_A3_per_A2": 0.3, "repeat's_area_A2": 30.6, "the_boundary's_plane_is": "no mirror or glide plane", "disturbed_atoms_per_nm2": 32.7, "net_bonds_missing_per_nm2": 13.1, "shortest_distances_A": {"bicrystal": {"Mo–Mo": 2.55}, "bulk": {"Mo–Mo": 2.73}}}, "structure_at_3.27_guests_per_nm2": {"guest's_place_among_the_atoms_between_counted_from_0": 20, "repeat_in_the_plane_A": [[4.4559, 0.0, 0.0], [0.0, 6.867, 0.0]], "lower_crystal": {"fills_the_heights_below_A": 4.007, "vectors_A": [[-4.4559, 0.0, 0.0], [0.0, -6.867, 0.0], [2.2279, 2.1685, 0.5111]], "atoms_A": [["Mo", 3.342, 3.553, 6.818]]}, "atoms_between_A": [["Mo", 1.114, 6.446, 4.261], ["Mo", 3.342, 1.75, 4.772], ["Mo", 1.114, 3.92, 5.283], ["Mo", 3.342, 6.089, 5.802], ["Mo", 1.114, 1.39, 6.307], ["Mo", 3.342, 3.556, 6.822], ["Mo", 1.114, 5.728, 7.32], ["Mo", 3.342, 1.02, 7.858], ["Mo", 1.114, 3.198, 8.348], ["Mo", 3.342, 5.366, 8.869], ["Mo", 1.114, 0.665, 9.389], ["Mo", 3.342, 2.845, 9.881], ["Mo", 1.114, 5.044, 10.354], ["Mo", 3.342, 0.304, 10.956], ["Mo", 1.114, 2.454, 11.39], ["Mo", 3.342, 4.686, 11.887], ["Mo", 1.114, 6.849, 12.527], ["Mo", 3.342, 2.057, 12.931], ["Mo", 1.114, 4.332, 13.224], ["Mo", 3.342, 6.534, 14.634], ["Si", 3.342, 4.002, 14.5], ["Mo", 1.114, 1.891, 14.505], ["Mo", 1.114, 4.303, 15.789], ["Mo", 3.342, 2.069, 16.087], ["Mo", 1.114, 6.839, 16.456], ["Mo", 3.342, 4.682, 17.119], ["Mo", 1.114, 2.451, 17.63], ["Mo", 3.342, 0.301, 18.054], ["Mo", 1.114, 5.039, 18.658], ["Mo", 3.342, 2.84, 19.137], ["Mo", 1.114, 0.664, 19.611], ["Mo", 3.342, 5.368, 20.145], ["Mo", 1.114, 3.2, 20.665], ["Mo", 3.342, 1.028, 21.155], ["Mo", 1.114, 5.734, 21.695], ["Mo", 3.342, 3.565, 22.191], ["Mo", 1.114, 1.397, 22.7], ["Mo", 3.342, 6.097, 23.216], ["Mo", 1.114, 3.924, 23.729]], "upper_crystal": {"fills_the_heights_above_A": 23.982, "vectors_A": [[4.4559, 0.0, 0.0], [0.0, 6.867, 0.0], [-2.2279, -2.1685, 0.5111]], "atoms_A": [["Mo", 1.114, 3.204, 20.66]]}}, "run_times": ["r²SCAN relaxation between two leads, in our DFT code (67 atoms): 13 s on one H200.", "r²SCAN relaxation of a bicrystal and its third vector, in our DFT code, 2 runs (108 atoms): 139 to 407 s each on 32 vCPUs (AMD EPYC 9755, Intel Xeon).", "r²SCAN relaxation between two leads, in our DFT code, 2 runs (67 to 134 atoms): 148 to 197 s each on 32 vCPUs (Intel Xeon).", "r²SCAN transmission in our DFT code, 2 runs (97 to 194 atoms): 111 to 171 s each on one H100.", "PBEsol transmission in our DFT code, 3 runs (97 to 194 atoms): 62 to 147 s each on one H100.", "LAK transmission in our DFT code, 2 runs (97 to 194 atoms): 137 to 239 s each on one H100.", "r²SCAN transmission in our DFT code (97 atoms): 1,720 s on 32 vCPUs (Intel Xeon).", "LAK transmission in our DFT code (97 atoms): 2,414 s on 32 vCPUs (Intel Xeon).", "r²SCAN relaxation of a bicrystal and its third vector, in our DFT code, 2 runs (54 atoms): 66 to 148 s each on 16 vCPUs (AMD EPYC, Intel Xeon 6975P-C)."]}